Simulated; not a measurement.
{"material": "amorphous SiO₂/largely crystalline HfO₂ with an oxide layer of 75% Ti and 25% Bi", "family": "dipole layers between amorphous silica and largely crystalline hafnia", "design": {"dopant": "Ti", "codopant": "Bi", "share": 25}, "added_cations_1e14_per_cm2": {"Bi": 1.81, "Ti": 5.44}, "method": "Learned potentials made this structure. NEP89 quenched the two films, and PET-MAD relaxed them, and then, with every mass set to 25 u, melted the middle of the stack at 5000 K, held it at 3200 K for 4.5 ps, cooled it to 1400 K in 9 ps and then to 100 K, and relaxed it. r²SCAN at 500 eV (PAW, Γ point, dipole correction) then relaxed it for up to 12 steps, towards 0.12 eV/Å. Atoms tagged 0 stayed where the potentials put them, and those tagged 2 moved as one body. The undoped stacks' and crystalline oxides' values were calculated beforehand in the DFT code, with the same PAW files. A threshold shift is the vacuum step of a blank, which is the same stack with a layer of HfO₂, less this stack's.", "check_against_measurements": "This method missed its check: for six elements, differences between mean shifts were 0.32 V off, where 0.25 was allowed and predicting no change gives 0.44. That supports a large change's direction, and not its size. The other quantities are unchecked. No measured shift was compared for Bi. Measured with Ti alone, in other stacks: about +0.25 V for 1 nm of its oxide (Maeng et al., Applied Physics Letters 96, 082905, 2010).", "limits": "There is no silicon channel, gate metal or fixed charge, and the layer was put at the interface by hand. The potentials have no explicit long-range electrostatics. PET-MAD's energies favour large dipoles more than r²SCAN's do, so it probably exaggerates differences between layers. The slab's free faces can set its gap. The melt's height is fixed by an assumed volume for each oxide, which the added thickness mostly repeats.", "note": "This is one small glass. Its step scatters from glass to glass by 0.6 to 1.2 V, depending on the layer, so only the mean of many is a prediction. A state's shares are as the DFT code divides it among the atoms, and another division would give other shares.", "zero_of_the_shifts": "The blank only adds HfO₂ to HfO₂, which should shift nothing, yet its vacuum step lies 0.26 ± 0.05 V from that of the stack with no layer, for an unknown cause. So the zero of these shifts is unsure by about that much, and those from the blank were mostly more negative than the measured ones.", "threshold_shift_of_all_cells_V": {"mean": -0.28, "standard_error": 0.057, "cells": 126, "mean_from_the_stack_with_no_layer": -0.018}, "r2SCAN": {"vacuum_step_hafnia_less_silica_eV": -1.773, "slab_gap_eV": 3.009, "highest_filled_state_shares": {"O": 0.85, "Si": 0.02, "Hf": 0.02, "Bi": 0.1, "Ti": 0.01}, "lowest_empty_state_shares": {"O": 0.19, "Si": 0.0, "Hf": 0.01, "Bi": 0.02, "Ti": 0.77}, "threshold_shift_V": -0.133, "largest_force_left_eV_per_angstrom": 0.09, "dopants": {"Bi": {"effective_coordination_number": 3.31, "oxygen_bond_angstrom": 2.149, "share_of_its_oxygens_on_Si": 0.57, "share_of_its_oxygens_on_Hf": 0.29}, "Ti": {"effective_coordination_number": 4.58, "oxygen_bond_angstrom": 1.892, "share_of_its_oxygens_on_Si": 0.29, "share_of_its_oxygens_on_Hf": 0.67}}, "Si_O_Si_bridges": 40, "oxygens_on_one_Si": 16, "O_O_bonds": 0}, "structure_from_the_learned_potentials": {"cell_angstrom": [10.5, 10.5, 29.0], "elements": "O O O O O Si O Si O O O O Si O Si O Si O Si O O O O Si O Si Si Si O Si O O O Si O Si Si O Si Si O O Si O O Si O Si O O O O O O O Si Si O O O O Si O O O O O O Si O O Si O Hf O O O O Hf Hf O O Hf O O Hf O O Hf O Hf O O O O O Hf O Hf O O O O O O O Hf O O O Hf Hf Hf O O Hf O Hf Hf O O O Hf Hf Hf O O O O O O Hf Hf Hf O O Hf O O O O O O Hf O Bi Ti O O O Ti Bi Ti O O O O O Ti O O Ti O O O Ti O", "tags": "00010111010101100110000000010110111000000010110111001100010111111011110112222121121122112121222212112222122121122112121222111122211211121111121211111111111111111111111", "positions_angstrom": [[1.98, 3.914, 7.864], [7.871, 2.614, 7.982], [5.545, 5.747, 6.486], [5.458, 8.248, 10.4], [4.013, 0.08, 5.906], [1.593, 0.941, 12.122], [3.994, 3.912, 10.886], [0.045, 5.878, 11.297], [9.98, 6.447, 5.104], [0.787, 9.432, 15.686], [4.756, 4.007, 8.254], [1.817, 0.743, 10.527], [0.583, 4.335, 8.594], [7.324, 9.73, 9.462], [3.967, 7.646, 10.415], [0.914, 9.46, 8.844], [7.845, 2.907, 6.367], [0.479, 5.209, 12.761], [2.226, 10.219, 9.371], [8.814, 4.104, 5.846], [8.344, 1.584, 5.532], [6.611, 7.559, 8.163], [1.002, 4.284, 5.45], [5.262, 9.753, 6.522], [1.362, 9.98, 6.33], [8.335, 0.04, 6.054], [10.143, 5.045, 5.945], [0.237, 0.151, 16.57], [5.351, 8.254, 5.899], [6.138, 1.379, 12.874], [8.456, 9.814, 11.892], [2.798, 0.661, 8.158], [8.911, 5.939, 11.122], [7.746, 0.153, 10.714], [1.889, 9.932, 12.73], [9.176, 7.733, 5.743], [5.084, 4.227, 6.684], [10.095, 8.07, 7.039], [2.203, 3.553, 6.276], [0.196, 9.522, 7.395], [6.27, 3.27, 6.116], [4.989, 9.603, 8.109], [5.32, 9.768, 15.013], [9.394, 0.018, 7.309], [8.836, 1.133, 10.032], [4.758, 4.79, 9.729], [2.123, 1.965, 5.971], [3.748, 3.3, 12.399], [6.437, 0.939, 11.314], [7.585, 1.676, 13.564], [6.756, 10.362, 6.393], [8.835, 9.25, 5.125], [3.966, 6.24, 9.574], [3.48, 7.366, 11.924], [10.26, 2.956, 8.766], [2.582, 0.539, 6.558], [6.294, 7.138, 6.616], [3.039, 8.914, 9.943], [7.734, 7.048, 5.935], [3.147, 4.474, 13.419], [8.289, 3.566, 10.408], [7.646, 4.856, 11.106], [7.307, 4.62, 12.659], [0.618, 7.405, 11.399], [0.118, 1.376, 12.617], [10.331, 5.324, 7.547], [6.275, 5.16, 10.257], [0.714, 5.081, 10.036], [8.802, 2.544, 9.294], [5.154, 2.67, 12.904], [3.7, 4.014, 5.868], [6.1, 8.812, 9.041], [3.663, 5.394, 18.502], [1.836, 7.319, 22.368], [5.333, 0.636, 23.896], [0.085, 0.949, 22.069], [5.332, 3.443, 23.834], [8.693, 6.588, 16.438], [8.836, 2.069, 22.363], [5.109, 1.052, 18.094], [0.077, 7.42, 18.333], [1.833, 0.636, 23.891], [3.612, 3.774, 19.798], [7.114, 0.383, 18.439], [5.337, 8.696, 23.842], [5.337, 7.32, 22.372], [3.382, 10.438, 18.119], [3.44, 2.456, 18.304], [3.586, 9.984, 23.467], [1.858, 7.532, 20.214], [0.087, 9.986, 23.465], [8.776, 3.466, 15.715], [3.585, 0.95, 22.076], [8.836, 5.883, 23.893], [5.331, 5.882, 23.895], [7.09, 8.728, 21.89], [1.875, 1.161, 18.674], [0.085, 6.202, 22.073], [8.842, 6.425, 18.458], [5.195, 7.535, 20.079], [1.834, 5.882, 23.889], [3.585, 6.203, 22.073], [1.832, 3.443, 23.828], [7.085, 6.204, 22.08], [1.162, 1.505, 16.441], [3.579, 3.472, 21.878], [0.083, 4.732, 23.458], [5.647, 2.79, 16.886], [0.085, 8.723, 21.887], [8.843, 4.915, 19.885], [0.002, 3.728, 19.815], [3.581, 4.733, 23.459], [5.334, 2.068, 22.366], [8.782, 2.286, 20.277], [0.863, 3.981, 15.236], [7.087, 9.986, 23.471], [5.449, 2.323, 20.024], [1.834, 2.068, 22.36], [7.105, 9.179, 19.742], [1.839, 8.694, 23.837], [8.834, 3.444, 23.832], [0.08, 3.474, 21.875], [1.756, 6.189, 18.27], [2.362, 8.17, 15.873], [0.168, 8.868, 19.796], [8.964, 10.147, 19.827], [7.083, 3.477, 21.88], [7.086, 0.954, 22.082], [8.837, 8.695, 23.845], [5.065, 6.953, 17.108], [1.84, 10.14, 20.131], [7.084, 4.733, 23.464], [7.101, 3.662, 19.802], [3.454, 8.973, 19.64], [8.841, 7.641, 20.226], [8.84, 0.637, 23.893], [6.783, 7.165, 16.215], [1.824, 2.371, 20.295], [5.42, 4.828, 20.12], [7.267, 7.835, 18.219], [0.03, 2.299, 18.404], [3.594, 8.726, 21.886], [1.701, 4.818, 19.831], [8.837, 7.322, 22.373], [2.001, 6.157, 16.159], [8.599, 5.123, 14.244], [7.004, 3.796, 16.677], [5.405, 0.151, 13.651], [6.908, 5.159, 18.108], [1.747, 7.261, 14.01], [5.304, 6.22, 18.766], [9.128, 0.246, 13.615], [10.444, 3.22, 16.571], [0.048, 4.747, 17.797], [5.24, 10.027, 19.72], [6.566, 8.685, 15.007], [7.916, 2.821, 18.077], [6.723, 5.237, 15.349], [8.776, 1.097, 18.552], [2.712, 8.004, 17.886], [3.926, 8.915, 15.013], [1.924, 8.14, 12.426], [9.212, 0.716, 16.609], [5.393, 0.148, 16.349], [2.655, 2.108, 12.487], [1.733, 5.264, 14.23], [0.394, 10.194, 18.143]]}, "structure_after_r2SCAN": {"cell_angstrom": [10.5, 10.5, 29.0], "elements": "O O O O O Si O Si O O O O Si O Si O Si O Si O O O O Si O Si Si Si O Si O O O Si O Si Si O Si Si O O Si O O Si O Si O O O O O O O Si Si O O O O Si O O O O O O Si O O Si O Hf O O O O Hf Hf O O Hf O O Hf O O Hf O Hf O O O O O Hf O Hf O O O O O O O Hf O O O Hf Hf Hf O O Hf O Hf Hf O O O Hf Hf Hf O O O O O O Hf Hf Hf O O Hf O O O O O O Hf O Bi Ti O O O Ti Bi Ti O O O O O Ti O O Ti O O O Ti O", "tags": "00010111010101100110000000010110111000000010110111001100010111111011110112222121121122112121222212112222122121122112121222111122211211121111121211111111111111111111111", "positions_angstrom": [[1.98, 3.914, 7.864], [7.871, 2.614, 7.982], [5.545, 5.747, 6.486], [5.468, 8.292, 10.399], [4.013, 0.08, 5.906], [1.568, 0.987, 12.084], [4.015, 3.959, 10.851], [0.047, 5.905, 11.226], [9.98, 6.447, 5.104], [0.735, 9.256, 15.5], [4.756, 4.007, 8.254], [1.782, 0.781, 10.494], [0.583, 4.335, 8.594], [7.35, 9.742, 9.383], [3.983, 7.674, 10.399], [0.914, 9.46, 8.844], [7.845, 2.907, 6.367], [0.461, 5.205, 12.668], [2.213, 10.236, 9.369], [8.814, 4.104, 5.846], [8.344, 1.584, 5.532], [6.611, 7.559, 8.163], [1.002, 4.284, 5.45], [5.262, 9.753, 6.522], [1.362, 9.98, 6.33], [8.335, 0.04, 6.054], [10.143, 5.045, 5.945], [0.16, -0.025, 16.364], [5.351, 8.254, 5.899], [6.134, 1.366, 12.759], [8.428, 9.793, 11.833], [2.798, 0.661, 8.158], [8.922, 5.961, 11.016], [7.764, 0.149, 10.641], [1.839, 9.975, 12.692], [9.176, 7.733, 5.743], [5.084, 4.227, 6.684], [10.095, 8.07, 7.039], [2.203, 3.553, 6.276], [0.196, 9.522, 7.395], [6.27, 3.27, 6.116], [4.989, 9.603, 8.109], [5.287, 9.682, 14.791], [9.394, 0.018, 7.309], [8.874, 1.136, 10.021], [4.765, 4.834, 9.688], [2.123, 1.965, 5.971], [3.762, 3.315, 12.337], [6.456, 0.966, 11.202], [7.556, 1.666, 13.494], [6.756, 10.362, 6.393], [8.835, 9.25, 5.125], [3.978, 6.287, 9.53], [3.495, 7.366, 11.9], [10.26, 2.956, 8.766], [2.582, 0.539, 6.558], [6.294, 7.138, 6.616], [3.027, 8.944, 9.976], [7.734, 7.048, 5.935], [3.19, 4.488, 13.364], [8.27, 3.574, 10.38], [7.641, 4.899, 11.013], [7.261, 4.688, 12.556], [0.625, 7.428, 11.314], [0.097, 1.451, 12.564], [10.331, 5.324, 7.547], [6.291, 5.224, 10.156], [0.756, 5.09, 10.013], [8.806, 2.546, 9.285], [5.158, 2.659, 12.827], [3.7, 4.014, 5.868], [6.112, 8.821, 9.024], [3.596, 5.193, 18.255], [1.773, 7.121, 22.128], [5.271, 0.438, 23.655], [0.023, 0.752, 21.829], [5.27, 3.245, 23.593], [8.649, 6.45, 16.192], [8.774, 1.871, 22.123], [5.054, 0.892, 17.883], [0.02, 7.242, 18.115], [1.771, 0.439, 23.65], [3.546, 3.591, 19.563], [7.05, 0.211, 18.25], [5.274, 8.498, 23.601], [5.274, 7.122, 22.132], [3.341, 10.262, 17.891], [3.369, 2.282, 18.073], [3.524, 9.787, 23.227], [1.796, 7.347, 19.987], [0.024, 9.789, 23.225], [8.762, 3.327, 15.538], [3.522, 0.753, 21.835], [8.773, 5.686, 23.653], [5.268, 5.685, 23.655], [7.027, 8.53, 21.65], [1.823, 0.974, 18.445], [0.022, 6.005, 21.833], [8.778, 6.259, 18.222], [5.14, 7.342, 19.83], [1.771, 5.685, 23.648], [3.522, 6.006, 21.833], [1.769, 3.246, 23.588], [7.022, 6.006, 21.84], [1.09, 1.323, 16.219], [3.516, 3.275, 21.638], [0.02, 4.534, 23.217], [5.564, 2.682, 16.718], [0.022, 8.526, 21.647], [8.786, 4.739, 19.652], [-0.053, 3.554, 19.584], [3.519, 4.535, 23.219], [5.271, 1.871, 22.126], [8.72, 2.108, 20.04], [0.843, 3.867, 15.056], [7.024, 9.788, 23.231], [5.392, 2.141, 19.791], [1.771, 1.87, 22.119], [7.056, 9.0, 19.51], [1.776, 8.496, 23.596], [8.771, 3.247, 23.592], [0.018, 3.276, 21.634], [1.7, 6.023, 18.072], [2.346, 8.064, 15.693], [0.112, 8.693, 19.563], [8.918, 9.976, 19.606], [7.021, 3.28, 21.64], [7.023, 0.756, 21.841], [8.774, 8.498, 23.605], [5.009, 6.781, 16.862], [1.788, 9.958, 19.904], [7.021, 4.536, 23.224], [7.042, 3.497, 19.569], [3.408, 8.797, 19.422], [8.764, 7.467, 19.981], [8.777, 0.439, 23.652], [6.718, 7.044, 15.982], [1.761, 2.187, 20.057], [5.354, 4.645, 19.882], [7.234, 7.704, 17.953], [-0.032, 2.119, 18.183], [3.531, 8.529, 21.645], [1.65, 4.639, 19.617], [8.774, 7.125, 22.133], [1.969, 6.03, 15.968], [8.612, 5.03, 14.125], [6.947, 3.636, 16.454], [5.384, 0.102, 13.461], [6.87, 5.008, 17.894], [1.713, 7.219, 13.867], [5.224, 6.024, 18.517], [9.127, 0.266, 13.519], [10.425, 3.069, 16.358], [0.004, 4.584, 17.59], [5.186, 9.842, 19.502], [6.493, 8.56, 14.771], [7.851, 2.652, 17.857], [6.688, 5.095, 15.182], [8.706, 0.93, 18.346], [2.676, 7.832, 17.698], [3.866, 8.877, 14.815], [1.928, 8.178, 12.331], [9.128, 0.513, 16.421], [5.401, 0.043, 16.136], [2.649, 2.144, 12.432], [1.722, 5.216, 14.118], [0.349, 10.01, 17.925]]}, "run_times": ["melt and quench of 2 cells with the learned potential PET-MAD, 64 runs (167 atoms): 2,158 to 6,281 s each on 4 vCPUs (AMD EPYC, Intel Xeon).", "r²SCAN relaxation, 128 runs (167 atoms): 103 to 1,185 s each on 16 vCPUs (AMD EPYC, Intel Xeon).", "HSE06 single point, 4 runs (167 atoms): 488 to 725 s each on 16 vCPUs (AMD EPYC, Intel Xeon)."]}